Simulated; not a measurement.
{"formula": "MgZrCuAu", "space_group": "F-43m", "property": "Bader charges", "method": {"name": "r²SCAN, with Bader's analysis of the density", "program": "our DFT code", "known_error": "In our tests on over 100 crystals, our DFT code's and VASP's mean charges of an element differed by 0.01 e in the median, and by about 0.3 e at most, in perchlorates, where our DFT code's match a calculation with all the electrons."}, "notes": ["A Bader charge is not an oxidation state: in a salt it's usually smaller, and in an alloy it also counts how the atoms share the space.", "Our own script averages the atoms' charges, and gives any maximum of the density on a bond between two like atoms of a non-metal or metalloid to those atoms.", "Electrons between the atoms, as in an electride, count as an atom's unless the density has a maximum there.", "The values leave out spin–orbit coupling."], "structure": {"cell": {"a": 6.534}, "sites": [["Mg", "4a", 0, 0, 0], ["Zr", "4b", 0.5, 0.5, 0.5], ["Cu", "4c", 0.25, 0.25, 0.25], ["Au", "4d", 0.75, 0.75, 0.75]], "relaxed_in": "r²SCAN", "starting_structure": "a calculated one from the Open Quantum Materials Database"}, "values": {"mean_charges_e": {"Mg": 1.58, "Zr": 1.58, "Cu": -1.01, "Au": -2.15}, "mean_basin_volumes_Å3": {"Mg": 5.7, "Zr": 14.6, "Cu": 20.0, "Au": 29.4}}, "ground_state": {"method": "r²SCAN", "program": "our DFT code", "energy_above_hull_meV_per_atom": 4, "magnetic_order": "none"}, "run_times": {"this_property": ["Our DFT code, r²SCAN single point with Bader charges (4 atoms, 15×15×15 k-mesh): 14 s on 4 vCPUs (AMD EPYC)."]}}